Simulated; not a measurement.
{"formula": "MgCdS2", "space_group": "P3m1", "property": "band gap", "method": {"name": "HSE06, without phonons or spin–orbit coupling, but for the values that name the coupling", "program": "dft", "known_error": "In our tests on 150 semiconductors to which it gave 1 to 4 eV, HSE06 missed the measured gap by 0.3 eV on average, and was up to about 1 eV too narrow in ionic ones."}, "values": {"band_gap_eV": 3.02, "gap_type": "direct", "valence_top_at": "Γ", "conduction_bottom_at": "Γ", "least_direct_gap_eV": 3.02, "band_gap_with_spin_orbit_eV": 3.01}, "structure": {"cell": {"a": 4.093, "c": 6.627}, "sites": [["Mg", "1a", 0, 0, 0], ["Cd", "1b", "1/3", "2/3", 0.4938], ["S", "1a", 0, 0, 0.6296], ["S", "1b", "1/3", "2/3", 0.1094]], "relaxed_in": "r²SCAN", "starting_structure": "a calculated one from the Open Quantum Materials Database"}, "ground_state": {"method": "r²SCAN", "program": "dft", "energy_above_hull_meV_per_atom": 16, "band_gap_eV": 2.49, "magnetic_order": "none"}, "notes_on_the_results": {"notes": ["The gap with spin–orbit coupling is HSE06's, less the 0.01 eV that the coupling takes from the gap in r²SCAN on this structure."]}, "run_times": {"this_property": ["HSE06 single point (4 atoms, 144 k-points): 8 s on 16 vCPUs (AMD EPYC).", "r²SCAN+SOC single point with band energies (4 atoms, 144 k-points, with a search for the band edges over many further k-points): 10 s on 16 vCPUs (AMD EPYC).", "Together these used 4.8 vCPU-minutes.", "Of these, the runs added for a study of the band edges with spin–orbit coupling (methods run: r²SCAN+SOC) used 2.7 vCPU-minutes.", "A calculation may also rest on runs that weren't added for it."]}}